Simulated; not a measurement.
{"formula": "Ce2WN4", "space_group": "I4/mmm", "property": "Bader charges", "method": {"name": "r²SCAN, with Bader's analysis of the density", "program": "our DFT code", "known_error": "In our tests on over 100 crystals, our DFT code's and VASP's mean charges of an element differed by 0.01 e in the median, and by about 0.3 e at most, in perchlorates, where our DFT code's match a calculation with all the electrons."}, "notes": ["A Bader charge is not an oxidation state: in a salt it's usually smaller, and in an alloy it also counts how the atoms share the space.", "Our own script averages the atoms' charges, and gives any maximum of the density on a bond between two like atoms of a non-metal or metalloid to those atoms.", "Electrons between the atoms, as in an electride, count as an atom's unless the density has a maximum there.", "The values leave out spin–orbit coupling.", "The remaining notes are on the crystal's structure and ground state.", "r²SCAN leaves the 4f electron of trivalent Ce at the Fermi level, which can make an insulator a metal. A partly filled 4f shell has several states in r²SCAN, and a calculation can end in one that is up to 0.1 eV per atom above the lowest.", "r²SCAN can give a metal moments that are too large, or that the real one lacks, and can choose the wrong order."], "values": {"mean_charges_e": {"Ce": 1.97, "W": 2.51, "N": -1.61}, "mean_basin_volumes_Å3": {"Ce": 17.4, "W": 9.3, "N": 12.9}}, "structure": {"cell": {"a": 3.942, "c": 12.341}, "sites": [["Ce", "4e", 0, 0, 0.3544], ["W", "2a", 0, 0, 0], ["N", "4c", 0, 0.5, 0], ["N", "4e", 0, 0, 0.1707]], "relaxed_in": "r²SCAN", "starting_structure": "a calculated one from the Alexandria database"}, "ground_state": {"method": "r²SCAN", "program": "our DFT code", "energy_above_hull_meV_per_atom": 2, "magnetic_order": "antiferromagnetic"}, "run_times": {"this_property": ["Our DFT code, r²SCAN single point with Bader charges (14 atoms, 512 k-points, spin-polarised): 6.9 min on 16 vCPUs (Intel Xeon)."]}}